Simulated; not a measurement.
{"formula": "Cu3VTeS3", "space_group": "R3m", "property": "effective masses", "method": {"name": "r²SCAN without spin–orbit coupling or phonons, as the bare bands' conductivity masses, averaged over each edge's carriers at 300 K", "program": "The DFT code and BoltzTraP2 26.3.1", "known_error": "In our tests against HSE06 with spin–orbit coupling, r²SCAN's mean masses were 8% off for the electrons of 12 semiconductors and 13% off for the holes of nine, which were mostly too light."}, "notes": ["A carrier's mass is the harmonic mean over directions.", "The distance to the next band is the least at one k-point, among the states within 0.1 eV of the edge.", "Spin–orbit coupling on its heavy atoms can change the masses markedly.", "Spin–orbit coupling splits a degenerate valence top, and can make the holes' density-of-states mass lighter.", "Coordinates of k are in the reciprocal axes of the conventional cell.", "The remaining notes are on the crystal's structure and ground state.", "r²SCAN puts Cu's and Ag's filled d levels too high, so such a compound's gap is typically 0.6 to 1.1 eV too narrow, and can close."], "structure": {"cell": {"a": 7.945, "c": 9.149}, "sites": [["Cu", "9b", 0.1621, 0.8379, 0], ["V", "3a", 0, 0, 0.1691], ["Te", "3a", 0, 0, 0.448], ["S", "9b", 0.1829, 0.8171, 0.7537]], "relaxed_in": "r²SCAN", "starting_structure": "a calculated one, made by putting other elements into a structure from the Materials Project or the Crystallography Open Database and relaxing it with the learned potential PET-OMat"}, "values": {"electron_mass_mₑ": 2.2, "electron_masses_by_direction_mₑ": {"in the ab plane": 2.3, "along c": 2.1}, "electron_density_of_states_mass_mₑ": 4.4, "effective_density_of_conduction_states_at_300_K_per_cm3": 2.4e+20, "conduction_bottom_at": "zone-boundary point k = (0.5, 0, 0.5)", "distance_to_the_next_conduction_band_eV": 0.0, "hole_mass_mₑ": 0.74, "hole_masses_by_direction_mₑ": {"in the ab plane": 0.77, "along c": 0.69}, "hole_density_of_states_mass_mₑ": 1.1, "effective_density_of_valence_states_at_300_K_per_cm3": 2.9e+19, "valence_top_at": "zone-boundary point k = (0, 1, 0.5)", "distance_to_the_next_valence_band_eV": 0.0}, "ground_state": {"method": "r²SCAN", "program": "dft", "energy_above_hull_meV_per_atom": 0, "magnetic_order": "none"}, "notes_on_the_results": {"notes": ["Two bands meet at the valence top."]}, "run_times": {"this_property": ["r²SCAN single point with band energies (8 atoms, 128 k-points, bands at 58 k-points): 32 s on 4 vCPUs (Intel Xeon).", "r²SCAN single point with band energies, 4 runs (8 atoms, 128 k-points): from 23 s (bands at 170 k-points) to 32 s (bands at 283 k-points) on 16 vCPUs, summing to 1.8 min.", "BoltzTraP2, band interpolation and Boltzmann transport (8 atoms, 6 bands, 471 irreducible k-points): 9 s on 4 vCPUs (AMD EPYC).", "Together these used 32 vCPU-minutes."]}}